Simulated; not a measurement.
{"formula": "ZrTi4Fe5", "space_group": "P4/mmm", "property": "magnetocrystalline anisotropy and orbital moments", "method": {"name": "r²SCAN with spin–orbit coupling, in the projected form, by second variation, summed by tetrahedra", "program": "dft", "known_error": "On 20 ferromagnetic metals in our tests, given their measured structures and orders, it had the measured easy direction for 16 and the anisotropy constant within a factor of two for 10, but another order can reverse its sign. r²SCAN has no unique form for spins that can tilt. On 60 random magnets with small cells, in the DFT code but with smearing, older PAW data and coarser k-meshes, the spin–orbit part in its multicollinear form, which we trust less, differed from the projected form's by a median of 21%, and had the other sign for 6. In the projected form, second variation came within 10% of self-consistent runs for 56 of the 58 of those that had both."}, "notes": ["The anisotropy field is 2K/M, the magnetic hardness is √(K/μ₀M²), and the bound on the energy product is for a coercivity as large as that field.", "The anisotropy is for 0 K, and includes the dipolar energy. We haven't tested the orbital moments against measurements.", "An element's sites are numbered as they come in the structure.", "The remaining notes are on the crystal's structure and ground state.", "r²SCAN puts the magnetic metals Cr, Fe and Co too low in energy beside many of their compounds, so one that has been made can seem unstable, most of all where that element is among its competing phases.", "r²SCAN can give a metal moments that are too large, or that the real one lacks, and can choose the wrong order."], "structure": {"cell": {"a": 3.042, "c": 15.31}, "sites": [["Zr", "1a", 0, 0, 0], ["Ti", "2g", 0, 0, 0.2075], ["Ti", "2g", 0, 0, 0.4029], ["Fe", "1d", 0.5, 0.5, 0.5], ["Fe", "2h", 0.5, 0.5, 0.1136], ["Fe", "2h", 0.5, 0.5, 0.3065]], "relaxed_in": "r²SCAN", "starting_structure": "a calculated one from the Alexandria database"}, "values": {"anisotropy_constant_MJ_per_m3": 0.12, "anisotropy_energy_meV_per_magnetic_atom": 0.022, "easy_axis": "c", "direction_is_clear_of_the_k_point_error": true, "anisotropy_field_T": 1.3, "magnetic_hardness_parameter": 1.66, "bound_on_the_energy_product_kJ_per_m3": 11, "spin_magnetisation_T": 0.24, "orbital_moments_μB": {"spins along c": {"Zr": -0.026, "Ti1": -0.02, "Ti2": -0.022, "Fe1": 0.048, "Fe2": 0.047, "Fe3": 0.05}, "spins along a": {"Zr": -0.019, "Ti1": -0.023, "Ti2": -0.022, "Fe1": 0.047, "Fe2": 0.049, "Fe3": 0.05}}}, "ground_state": {"method": "r²SCAN", "program": "dft", "energy_above_hull_meV_per_atom": 59, "magnetic_order": "ferrimagnetic"}, "notes_on_the_results": {"notes": ["Spin–orbit coupling is added to the collinear state by second variation. In r²SCAN the spin moments within atomic spheres are Zr −0.52, Ti1 −0.91, Ti2 −0.93, Fe1 1.95, Fe2 1.88, Fe3 1.97 μB. The magnetic atoms are taken to be those of Fe1, Fe2 and Fe3.", "The easy axis is c. Spins at right angles to it, along a, cost 0.0219 meV per magnetic atom more, so K = 0.124 MJ/m³, to within about 0.032 from the k-points and how they are summed.", "In meV per magnetic atom, the energy along a less that along c is made of +0.0235 from spin–orbit coupling in second variation with smearing, −0.0028 from removing the smearing and +0.0012 from the dipolar fields between the atoms (without a sample's shape). Half the change in each element's spin–orbit energy is Zr +0.0174, Ti −0.0048, Fe +0.0102. That splits what two elements cause together equally between them, and would add up to the first part if second order were exact.", "Orbital moments are means over a site's atoms, projected on orthogonalised (Löwdin) atomic orbitals, in second variation, and positive where parallel to the atom's spin.", "The dipolar part is summed over the spin density of the run without spin–orbit coupling. It leaves out each atom's field on itself, taking an atom to be all the points that lie nearest to it. With touching spheres as the atoms, it would be +0.0016 meV per magnetic atom, in place of +0.0012.", "In its projected form, r²SCAN sees the spin density only along the direction that is being tested, so a tilt of the spins away from that direction has no exchange field.", "The finest k-mesh has 2,304 points. The directions' energies are summed on it by tetrahedra, which have no smearing but converge more slowly with the k-mesh. The density, the spin and orbital moments and the elements' shares have a Gaussian smearing of 0.1 eV. The PAW data and the cutoff, of 561 eV, are the defaults of the DFT code."]}, "run_times": {"this_property": ["r²SCAN single point (10 atoms, 288 k-points, spin-polarised): 25 s on 4 vCPUs (Intel Xeon).", "NumPy and SciPy, dipolar sum over the spin density: 5 s on 4 vCPUs (Intel Xeon).", "r²SCAN single point with force-theorem magnetic anisotropy, continued from the converged state (10 atoms, 288 k-points, 2,304-point k-mesh for the non-self-consistent bands, spin-polarised): 3.6 min on 4 vCPUs (Intel Xeon).", "Together these used 16 vCPU-minutes."]}}